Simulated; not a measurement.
{"property": "hyperfine couplings of a paramagnetic defect, as ESR and ENDOR would see them", "host": "polar orthorhombic HfO₂", "formula": "HfO2", "defect": "Si on a site of Hf next to a vacancy of O", "symbol": "Si_Hf–v_O", "charge": 1, "spin_S": "1/2", "lies_on": "site 2 of O's 2 kinds (4 Hf at a mean 2.18 Å in the crystal)", "method": "Every coupling is calculated by DFT, and not measured, in the plane-wave PAW program VASP 6.6.1 (a patched build), with the tensors as in Szász, Hornos, Marsman and Gali (Phys. Rev. B 88, 075202). Each is under its method's name: the screened hybrid HSE06; DD-PBE0, an unscreened hybrid with a share of 1/ε∞ = 0.212 of exact exchange (with ε∞ from r²SCAN in our DFT code); the meta-GGA r²SCAN; or the GGA PBEsol. With less exact exchange a trapped carrier tends to spread further. The cell has 144 sites, on r²SCAN's lattice from our DFT code, with the Γ point alone, a cutoff of 400 eV and the PAW files Hf_sv, O and Si_GW. The starting structure and the spin came from an earlier search over sites, shapes and spins, in r²SCAN and HSE06 in our DFT code. HSE06 relaxed it at that spin, aiming at forces under 0.05 eV/Å. Each method was then made self-consistent at that one structure and spin, from HSE06's orbitals. The contact term includes VASP's perturbative term for the core's polarisation at O, which VASP finds with a GGA's potential in every method. It leaves out the frozen core's polarisation at Hf and Si. No quadrupole coupling is given for Hf, as the field gradient there depends too much on the PAW file or on spin–orbit coupling. The calculation is scalar-relativistic, with no spin–orbit coupling, and so has no g shift and no orbital term. It has no vibrations either. Nuclear spins, moments and abundances are from EasySpin's table, after Stone (IAEA INDC(NDS)-0658 and 0650).", "lab_check": "Couplings of a host's own d metal, or of a guest like it, with spin in its d shell are hardly checked, and may be as poor as those of other transition metals. For transition-metal guests' own nuclei, the method missed its check against 28 measured couplings: HSE06's median error in a coupling's size was 39%, with 8 within 30%. DD-PBE0's was 39%, r²SCAN's 51% and PBEsol's 48%. Even the 16 d³ and d⁵ ions of V to Fe, which have little orbital moment, were all too small in size in HSE06, by 30 to 57%. The 5 d⁷ and d⁸ ions of Co, Ni and Cu, whose orbital term is left out, were all too large, by 15 to 216%. For nuclei other than transition-metal guests' own, the method passed its check against 73 measured couplings of 45 centres: HSE06's median error in a coupling's size was 7%, with 65 within 30%. DD-PBE0's was 7%, r²SCAN's 10% and PBEsol's 19%. HSE06's median error in 16 measured quadrupole couplings' sizes was 8%, and 58 of 71 centres had the point group of their source's model. Signs weren't checked, and many of the measured values were read from abstracts or from others' tables. Another 8 measured centres have no finished calculation.", "known_error": "In tests in HSE06 on a few centres, the largest coupling of the atom with the most spin changed by up to 7% in a cell twice as large (5 centres, in SiC, AlN, Si₃N₄ and HfO₂), by up to 3% with a higher cutoff and finer grids (9 centres), and by under 1% when relaxed further (10). In the first two of those tests, weaker couplings changed by up to 11% and 6%. All of those were at the Γ point. For five more centres in smaller cells of InGaZnO₄, In₂O₃ and ZnO, three of them at a mean-value point, the higher cutoff and finer grids changed none by over 4%. In narrower gaps the spin reaches further, and the errors are larger: for Se⁺ in Si, in PBEsol, 512 sites on a mesh changed the nearest Si's coupling by about 20%, and a weaker one by over a factor of two. Each PAW file was tested on a few small radicals or free ions, against all-electron X2C in PySCF in the same functional, with the coupling's operator by our own code. Each isotope below has VASP's error in a for the worst test with s-like spin, and for the worst with pure p or d spin, whose a comes from polarisation alone, where there was such a test. Those errors are percentages of the all-electron HSE06 value, and a positive one lies on the side away from zero. With p or d spin, much of r²SCAN's and PBEsol's difference from HSE06 in a is this error in the core's treatment, so b and the atoms' spins compare the functionals more fairly. The field gradients weren't tested in that way. Quadrupole couplings of B, Zn, Ga, Ge and In may be somewhat off. Searching 61 defects again, with three times the random moves, found a lower state at 7 of their 183 stable charges (4%).", "definitions": "Couplings are for H = S·A·I, with the state's whole spin S, and include the sign of the isotope's magnetic moment. The isotropic part a is the contact term. The axial part b is half of the dipolar principal value of largest size, so an axial tensor has a + 2b along its axis and a − b across it. At g = 2, 28.0 MHz splits a line by 1 mT. Vzz is the electric field gradient's principal value of largest size, and η is |Vxx − Vyy|/|Vzz|. In the methods other than HSE06, b and Vzz are from the principal values whose axes lie nearest to HSE06's. An atom's spin is the net spin, in electrons, of all the space that is nearer to it than to any other atom, so a vacancy's is shared among its neighbours. The parts by angular momentum are those within its PAW sphere, which misses much of a diffuse orbital and can take in some of a neighbour's. Places are in Å from the defect's middle. They and the axes are in the Cartesian frame of the primitive cell below. A small v is a vacancy.", "notes": ["Spin lies in the d shell of Hf. Except in high-spin d⁵ and octahedral d³, the missing orbital term can change its couplings by up to a factor of three, or even their sign.", "In the search for starts this host's cell held electrons even around isovalent Zr, so a weakly held electron may be partly the host's own."], "structure_in_HSE06": {"in_words": "One Si lies on a 7-fold site of Hf, with 6 O at 1.74 to 2.17 Å. A 4-fold site of O is empty, 2.48 Å from the Si. Of the host's other atoms, these have drawn apart: Hf–O from 2.24 to 3.02 Å.", "atoms_as_element_x_y_z_spin": ["Si 0.85 0.59 0.68 0.00", "O -0.10 1.84 -0.07 0.01", "O 1.18 -0.52 -0.66 0.03", "O 1.21 1.35 2.25 0.00", "O 2.39 1.37 0.02 0.00", "O -0.47 -0.47 1.45 0.03", "Hf -1.94 -1.94 0.56 0.30", "O 2.02 -0.90 1.74 0.00", "Hf -2.30 0.42 -1.97 0.21", "Hf 0.35 -1.97 -1.90 0.15", "O -0.68 -0.55 -3.09 0.05", "O -0.19 -2.91 -0.15 0.04", "O -3.48 -0.96 -0.68 0.06", "O -2.75 1.34 -0.13 0.01"]}, "spin_on_all_atoms_by_element": {"HSE06": {"Hf": 0.68, "O": 0.32, "Si": 0.0}, "DD-PBE0": {"Hf": 0.68, "O": 0.32, "Si": 0.0}, "r²SCAN": {"Hf": 0.68, "O": 0.32, "Si": 0.0}, "PBEsol": {"Hf": 0.67, "O": 0.33, "Si": 0.0}}, "isotopes": {"²⁹Si": {"I": "1/2", "γ/2π_MHz/T": -8.465, "natural_abundance_percent": 4.6832, "tests_on_radicals": {"with s-like spin": {"all_electron_a_in_HSE06_MHz": -416, "VASP's_error_percent": {"HSE06": 1, "r²SCAN": -5, "PBEsol": 2}}, "with pure p spin": {"all_electron_a_in_HSE06_MHz": -145, "VASP's_error_percent": {"HSE06": 3, "r²SCAN": -15, "PBEsol": 8}}, "VASP's_error_in_b_in_HSE06_percent": -1}}, "¹⁷⁷Hf": {"I": "7/2", "γ/2π_MHz/T": 1.728, "Q_barn": 3.37, "natural_abundance_percent": 18.6, "tests_on_radicals": {"with pure d spin": "none", "with s-like spin": {"all_electron_a_in_HSE06_MHz": 511, "VASP's_error_percent": {"HSE06": 10, "r²SCAN": 10, "PBEsol": 12}}, "VASP's_error_in_b_in_HSE06_percent": -7}}, "¹⁷O": {"I": "5/2", "γ/2π_MHz/T": -5.774, "Q_barn": -0.0256, "natural_abundance_percent": 0.038, "tests_on_radicals": {"with s-like spin": {"all_electron_a_in_HSE06_MHz": -275, "VASP's_error_percent": {"HSE06": 3, "r²SCAN": 15, "PBEsol": 6}}, "with pure p spin": {"all_electron_a_in_HSE06_MHz": -58.8, "VASP's_error_percent": {"HSE06": 5, "r²SCAN": 69, "PBEsol": 19}}, "VASP's_error_in_b_in_HSE06_percent": 2}}}, "about_the_shells": "No symmetry was imposed on the runs. The approximate point group has those of the crystal's operations that keep the nearby atoms within 0.07 Å (0.2 Å in a flexible network, if its bonds match), and the main spins and their couplings within 15%, in HSE06 or on a mesh if one was run. Spins and tensors are averaged over it, since the supercell and its k-point often have less symmetry than the defect. Where they split like nuclei by more than that, the group found is too low. A shell is the nuclei of one element that lie about as far from the defect's middle and whose principal values match within about 5% of the largest, by symmetry or by chance. Its values are their mean, and its place, neighbours and axis are those of one of them. Only the defect's own atoms, those with the most spin and the most strongly coupled are given, and none that lies nearly as close to the defect's image in the next cell. The values are for one frozen structure, whose spin can be gathered on fewer atoms than ESR finds. A real centre that hops or tunnels between like distortions shows their average, and one on another of the host's sites may differ.", "approximate_point_group": "C1", "shells": [{"nucleus": "²⁹Si", "count": 1, "role": "the defect's own", "place_Å": "0.85 0.59 0.68", "from_the_nearest_atom_with_the_most_spin_Å": 3.77, "neighbours": "5 O at 1.74 to 1.86 Å", "spin_on_each_atom": {"HSE06": 0.001, "DD-PBE0": 0.001, "r²SCAN": 0.001, "PBEsol": 0.001}, "spin_in_its_sphere_in_HSE06": {"s": 0.001}, "isotropic_a_MHz": {"HSE06": -6.85, "DD-PBE0": -6.96, "r²SCAN": -7.09, "PBEsol": -7.87}, "axial_b_MHz": {"HSE06": -0.38, "DD-PBE0": -0.38, "r²SCAN": -0.39, "PBEsol": -0.36}, "principal_values_in_HSE06_MHz": [-7.62, -6.5, -6.43], "axis_of_b_in_HSE06": "0.65 0.62 0.43"}, {"nucleus": "¹⁷⁷Hf", "count": 1, "role": "the one with the most spin in HSE06", "place_Å": "-1.94 -1.94 0.56", "neighbours": "6 O at 2.02 to 2.26 Å", "spin_on_each_atom": {"HSE06": 0.299, "DD-PBE0": 0.296, "r²SCAN": 0.297, "PBEsol": 0.284}, "spin_in_its_sphere_in_HSE06": {"s": 0.005, "p": 0.007, "d": 0.156}, "isotropic_a_MHz": {"HSE06": 156, "DD-PBE0": 156, "r²SCAN": 154, "PBEsol": 153}, "axial_b_MHz": {"HSE06": 12.0, "DD-PBE0": 12.1, "r²SCAN": 11.0, "PBEsol": 12.0}, "principal_values_in_HSE06_MHz": [179, 147, 140], "axis_of_b_in_HSE06": "-0.23 -0.52 0.82"}, {"nucleus": "¹⁷⁷Hf", "count": 1, "place_Å": "-2.30 0.42 -1.97", "from_the_nearest_atom_with_the_most_spin_Å": 3.48, "neighbours": "6 O at 2.03 to 2.23 Å", "spin_on_each_atom": {"HSE06": 0.205, "DD-PBE0": 0.204, "r²SCAN": 0.203, "PBEsol": 0.198}, "spin_in_its_sphere_in_HSE06": {"s": 0.003, "p": 0.007, "d": 0.086}, "isotropic_a_MHz": {"HSE06": 105, "DD-PBE0": 105, "r²SCAN": 104, "PBEsol": 108}, "axial_b_MHz": {"HSE06": 11.4, "DD-PBE0": 11.5, "r²SCAN": 10.9, "PBEsol": 11.3}, "principal_values_in_HSE06_MHz": [127, 96.3, 90.3], "axis_of_b_in_HSE06": "0.64 -0.54 0.54"}, {"nucleus": "¹⁷⁷Hf", "count": 1, "place_Å": "0.35 -1.97 -1.90", "from_the_nearest_atom_with_the_most_spin_Å": 3.37, "neighbours": "6 O at 2.05 to 2.24 Å", "spin_on_each_atom": {"HSE06": 0.15, "DD-PBE0": 0.15, "r²SCAN": 0.148, "PBEsol": 0.149}, "spin_in_its_sphere_in_HSE06": {"s": 0.001, "p": 0.004, "d": 0.077}, "isotropic_a_MHz": {"HSE06": 21.9, "DD-PBE0": 22.2, "r²SCAN": 20.3, "PBEsol": 27.1}, "axial_b_MHz": {"HSE06": 7.3, "DD-PBE0": 7.41, "r²SCAN": 6.89, "PBEsol": 7.52}, "principal_values_in_HSE06_MHz": [36.5, 16.0, 13.2], "axis_of_b_in_HSE06": "0.74 -0.50 -0.45"}, {"nucleus": "¹⁷O", "count": 1, "place_Å": "-3.48 -0.96 -0.68", "from_the_nearest_atom_with_the_most_spin_Å": 2.21, "neighbours": "4 Hf at 2.12 to 2.23 Å", "spin_on_each_atom": {"HSE06": 0.06, "DD-PBE0": 0.06, "r²SCAN": 0.059, "PBEsol": 0.057}, "spin_in_its_sphere_in_HSE06": {"s": 0.001, "p": 0.013}, "isotropic_a_MHz": {"HSE06": -13.4, "DD-PBE0": -13.3, "r²SCAN": -17.1, "PBEsol": -10.6}, "core's_part_of_a_in_HSE06_MHz": 2.17, "axial_b_MHz": {"HSE06": -3.92, "DD-PBE0": -3.92, "r²SCAN": -4.25, "PBEsol": -3.48}, "principal_values_in_HSE06_MHz": [-21.3, -9.61, -9.45], "axis_of_b_in_HSE06": "0.96 -0.06 -0.28", "quadrupole_coupling_eQVzz/h_MHz": {"HSE06": -1.35, "DD-PBE0": -1.34, "r²SCAN": -1.36, "PBEsol": -1.26}, "η_in_HSE06": 0.38}, {"nucleus": "¹⁷⁷Hf", "count": 1, "place_Å": "0.71 -4.62 0.58", "from_the_nearest_atom_with_the_most_spin_Å": 3.77, "neighbours": "7 O at 2.06 to 2.24 Å", "spin_on_each_atom": {"HSE06": 0.005, "DD-PBE0": 0.005, "r²SCAN": 0.005, "PBEsol": 0.005}, "spin_in_its_sphere_in_HSE06": {"d": 0.005}, "isotropic_a_MHz": {"HSE06": 12.8, "DD-PBE0": 13.0, "r²SCAN": 13.2, "PBEsol": 14.0}, "axial_b_MHz": {"HSE06": 0.52, "DD-PBE0": 0.54, "r²SCAN": 0.52, "PBEsol": 0.56}, "principal_values_in_HSE06_MHz": [13.8, 12.3, 12.2], "axis_of_b_in_HSE06": "-0.42 0.90 -0.15"}, {"nucleus": "¹⁷O", "count": 1, "place_Å": "-3.99 1.40 -2.67", "from_the_nearest_atom_with_the_most_spin_Å": 5.08, "neighbours": "3 Hf at 2.04 to 2.14 Å", "spin_on_each_atom": {"HSE06": 0.012, "DD-PBE0": 0.012, "r²SCAN": 0.013, "PBEsol": 0.013}, "spin_in_its_sphere_in_HSE06": {"s": 0.001, "p": 0.007}, "isotropic_a_MHz": {"HSE06": -9.51, "DD-PBE0": -9.53, "r²SCAN": -10.4, "PBEsol": -9.32}, "core's_part_of_a_in_HSE06_MHz": 1.13, "axial_b_MHz": {"HSE06": -1.7, "DD-PBE0": -1.74, "r²SCAN": -1.88, "PBEsol": -1.85}, "principal_values_in_HSE06_MHz": [-12.9, -7.83, -7.79], "axis_of_b_in_HSE06": "0.99 -0.13 -0.04", "quadrupole_coupling_eQVzz/h_MHz": {"HSE06": 2.04, "DD-PBE0": 2.0, "r²SCAN": 1.91, "PBEsol": 1.79}, "η_in_HSE06": 0.3}, {"nucleus": "¹⁷O", "count": 1, "place_Å": "-0.68 -0.55 -3.09", "from_the_nearest_atom_with_the_most_spin_Å": 4.11, "neighbours": "4 Hf at 2.12 to 2.32 Å", "spin_on_each_atom": {"HSE06": 0.047, "DD-PBE0": 0.047, "r²SCAN": 0.046, "PBEsol": 0.045}, "spin_in_its_sphere_in_HSE06": {"s": 0.001, "p": 0.009}, "isotropic_a_MHz": {"HSE06": -6.85, "DD-PBE0": -6.78, "r²SCAN": -9.34, "PBEsol": -4.96}, "core's_part_of_a_in_HSE06_MHz": 1.5, "axial_b_MHz": {"HSE06": -2.84, "DD-PBE0": -2.85, "r²SCAN": -3.16, "PBEsol": -2.49}, "principal_values_in_HSE06_MHz": [-12.5, -4.11, -3.92], "axis_of_b_in_HSE06": "-0.35 -0.17 0.92", "quadrupole_coupling_eQVzz/h_MHz": {"HSE06": -1.17, "DD-PBE0": -1.16, "r²SCAN": -1.16, "PBEsol": -1.09}, "η_in_HSE06": 0.93}], "agreement_between_methods": {"about": "Each is against HSE06. The overlap is 1 − Σ|s − s′|/Σ(|s| + |s′|) over all atoms, and is 1 where their spins are the same. The counts and the mean are over the shells above that have a principal value of 5 MHz or more in HSE06, and the mean is of the changes' sizes, in the principal value whose axis lies nearest to that of HSE06's largest. DD-PBE0 has nearly HSE06's share of exact exchange in this host, so their agreement is little test.", "DD-PBE0": {"overlap_of_the_atoms'_spins": 1.0, "shells_with_the_same_sign_of_a": "8 of 8", "same_strongest_shell": true, "mean_change_in_the_largest_principal_value_percent": 1}, "r²SCAN": {"overlap_of_the_atoms'_spins": 0.99, "shells_with_the_same_sign_of_a": "8 of 8", "same_strongest_shell": true, "mean_change_in_the_largest_principal_value_percent": 9}, "PBEsol": {"overlap_of_the_atoms'_spins": 0.97, "shells_with_the_same_sign_of_a": "8 of 8", "same_strongest_shell": true, "mean_change_in_the_largest_principal_value_percent": 10}}, "host_crystal": {"space_group": "Pca2_1", "primitive_cell_Å": ["0.0000 5.0301 0.0000", "0.0000 0.0000 5.0588", "5.2461 0.0000 0.0000"], "supercell_matrix": [[-2, 1, -1], [1, -2, -1], [-1, -2, 1]], "nearest_image_Å": 12.4}, "run_times": ["a rough start in PBEsol or PBEsol+U, an HSE06 relaxation, and the couplings in HSE06 and then in the three other methods, in VASP (143 atoms): 7,079 s on 16 vCPUs (AMD EPYC)."]}